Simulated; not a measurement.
{"series": "Core levels of the products of the adsorption of the chlorosilanes on Ir(111), with a quarter layer of O in fcc hollows (2×2)", "what_changes": "the number of Cl", "about": "These values are gathered from the members' own records, and the series may have further members that aren't given here. A pair of members is compared in the methods that have both. The methods disagree on it if two put it in opposite orders, each by more than any stated margin, and it's otherwise too close to tell if one is within that margin. Signs are counted likewise. A percentage is null where the mean size is within the margin. Agreement between methods doesn't show that they're right.", "quantities": [{"quantity": "Si 2p3/2 binding energy from the Fermi level, in eV", "methods_and_checks": ["Plane-wave PAW DFT in VASP 6.6.1, as the difference of total energies with and without a core hole, corrected on a surface for the hole's periodic images. Each functional takes the same structure, which r²SCAN+rVV10 in our DFT code relaxed, mostly from a learned potential's proposal. Each element's binding energies are tied to one measured line, so the functionals' agreement on their size shows little, and it's their changes between members that test them. The runs have a frozen core, and on our test molecules r²SCAN's 2p shifts of Al, Si, P and S were on average 6 to 7% larger than all-electron PySCF's, by up to 0.6 eV, and some metals' were off by as large a share or more. A small shift whose initial- and final-state parts nearly cancel can be off by a larger one. A member with unlike atoms of an element gives the sort that its note names. Unless the quantity names an element, that atom can be of another element from one member to the next, as the one that binds comes first. Outside metals each face has its own zero, its vacuum level, so a change of binding energy between faces includes that of their potentials, and spectra wouldn't show it as it stands. Members can differ in their site and coverage, and their own records have the known errors."], "members": [{"member": "SiH4", "note": "2p3/2 of Si in SiH2, bonded to 2 H, and to O and Ir of the surface; its sort is unchecked against measurements", "r²SCAN": 100.03, "RPBE": 100.07, "PBEsol": 100.04}, {"member": "SiH3Cl", "note": "2p3/2 of Si in ClSi, bonded to Cl, and to O and 2 Ir of the surface; its sort is unchecked against measurements", "r²SCAN": 100.97, "RPBE": 100.94, "PBEsol": 100.93}, {"member": "SiH2Cl2", "note": "2p3/2 of Si in ClHSi, bonded to H and Cl, and to O and Ir of the surface; its sort is unchecked against measurements", "r²SCAN": 100.38, "RPBE": 100.41, "PBEsol": 100.4}, {"member": "SiHCl3", "note": "2p3/2 of Si in Cl2Si, bonded to 2 Cl, and to O and Ir of the surface; its sort is unchecked against measurements", "r²SCAN": 101.38, "RPBE": 101.34, "PBEsol": 101.35}, {"member": "SiCl4", "note": "2p3/2 of Si in Cl3Si, bonded to 3 Cl, and to O of the surface; its sort is unchecked against measurements", "r²SCAN": 102.15, "RPBE": 102.03, "PBEsol": 101.98}], "agreement": {"margin": 0.1, "all methods": {"on_each_member's_sign": {"agree": 5, "disagree": 0}, "on_each_pair's_order": {"agree": 10, "disagree": 0}}, "RPBE against r²SCAN": {"on_each_member's_sign": {"agree": 5, "disagree": 0}, "on_each_pair's_order": {"agree": 10, "disagree": 0}, "mean_difference": -0.024, "mean_absolute_difference_as_percent_of_the_mean_size": 0.1, "mean_absolute_difference_in_changes_between_members_as_percent_of_their_mean_size": 7.4}, "PBEsol against r²SCAN": {"on_each_member's_sign": {"agree": 5, "disagree": 0}, "on_each_pair's_order": {"agree": 10, "disagree": 0}, "mean_difference": -0.042, "mean_absolute_difference_as_percent_of_the_mean_size": 0.1, "mean_absolute_difference_in_changes_between_members_as_percent_of_their_mean_size": 8.2}}}, {"quantity": "shift of the named atom's line from the free molecule's, in eV", "methods_and_checks": ["Plane-wave PAW DFT in VASP 6.6.1, as the difference of total energies with and without a core hole, corrected on a surface for the hole's periodic images. Each functional takes the same structure, which r²SCAN+rVV10 in our DFT code relaxed, mostly from a learned potential's proposal. Each element's binding energies are tied to one measured line, so the functionals' agreement on their size shows little, and it's their changes between members that test them. The runs have a frozen core, and on our test molecules r²SCAN's 2p shifts of Al, Si, P and S were on average 6 to 7% larger than all-electron PySCF's, by up to 0.6 eV, and some metals' were off by as large a share or more. A small shift whose initial- and final-state parts nearly cancel can be off by a larger one. A member with unlike atoms of an element gives the sort that its note names. Unless the quantity names an element, that atom can be of another element from one member to the next, as the one that binds comes first. Outside metals each face has its own zero, its vacuum level, so a change of binding energy between faces includes that of their potentials, and spectra wouldn't show it as it stands. Members can differ in their site and coverage, and their own records have the known errors."], "members": [{"member": "SiH4", "note": "2p3/2 of Si in SiH2, bonded to 2 H, and to O and Ir of the surface; counted from free SiH4's Si bonded to 4 H; its sort is unchecked against measurements", "r²SCAN": -1.36, "RPBE": -1.56, "PBEsol": -1.33}, {"member": "SiH3Cl", "note": "2p3/2 of Si in ClSi, bonded to Cl, and to O and 2 Ir of the surface; counted from free SiH3Cl's Si bonded to 3 H and Cl; its sort is unchecked against measurements", "r²SCAN": -1.37, "RPBE": -1.56, "PBEsol": -1.33}, {"member": "SiH2Cl2", "note": "2p3/2 of Si in ClHSi, bonded to H and Cl, and to O and Ir of the surface; counted from free SiH2Cl2's Si bonded to 2 H and 2 Cl; its sort is unchecked against measurements", "r²SCAN": -2.76, "RPBE": -2.81, "PBEsol": -2.6}, {"member": "SiHCl3", "note": "2p3/2 of Si in Cl2Si, bonded to 2 Cl, and to O and Ir of the surface; counted from free SiHCl3's Si bonded to H and 3 Cl; its sort is unchecked against measurements", "r²SCAN": -2.45, "RPBE": -2.51, "PBEsol": -2.3}, {"member": "SiCl4", "note": "2p3/2 of Si in Cl3Si, bonded to 3 Cl, and to O of the surface; counted from free SiCl4's Si bonded to 4 Cl; its sort is unchecked against measurements", "r²SCAN": -2.34, "RPBE": -2.42, "PBEsol": -2.27}], "agreement": {"margin": 0.1, "all methods": {"on_each_member's_sign": {"agree": 5, "disagree": 0}, "on_each_pair's_order": {"agree": 8, "disagree": 0, "too_close_to_tell": 2}}, "RPBE against r²SCAN": {"on_each_member's_sign": {"agree": 5, "disagree": 0}, "on_each_pair's_order": {"agree": 8, "disagree": 0, "too_close_to_tell": 2}, "mean_difference": -0.116, "mean_absolute_difference_as_percent_of_the_mean_size": 5.6, "mean_absolute_difference_in_changes_between_members_as_percent_of_their_mean_size": 11.1}, "PBEsol against r²SCAN": {"on_each_member's_sign": {"agree": 5, "disagree": 0}, "on_each_pair's_order": {"agree": 8, "disagree": 0, "too_close_to_tell": 2}, "mean_difference": 0.09, "mean_absolute_difference_as_percent_of_the_mean_size": 4.4, "mean_absolute_difference_in_changes_between_members_as_percent_of_their_mean_size": 9.5}}}, {"quantity": "shift from the substrate's own line, of a surface atom that the species has changed, in eV", "methods_and_checks": ["Plane-wave PAW DFT in VASP 6.6.1, as the difference of total energies with and without a core hole, corrected on a surface for the hole's periodic images. Each functional takes the same structure, which r²SCAN+rVV10 in our DFT code relaxed, mostly from a learned potential's proposal. Each element's binding energies are tied to one measured line, so the functionals' agreement on their size shows little, and it's their changes between members that test them. The runs have a frozen core, and on our test molecules r²SCAN's 2p shifts of Al, Si, P and S were on average 6 to 7% larger than all-electron PySCF's, by up to 0.6 eV, and some metals' were off by as large a share or more. A small shift whose initial- and final-state parts nearly cancel can be off by a larger one. A member with unlike atoms of an element gives the sort that its note names. Unless the quantity names an element, that atom can be of another element from one member to the next, as the one that binds comes first. Outside metals each face has its own zero, its vacuum level, so a change of binding energy between faces includes that of their potentials, and spectra wouldn't show it as it stands. Members can differ in their site and coverage, and their own records have the known errors."], "members": [{"member": "SiH4", "note": "4f7/2 of surface Ir bonded to H and 9 Ir, and to Si of the species; its sort is unchecked against measurements", "r²SCAN": -0.09, "RPBE": -0.1, "PBEsol": -0.14}, {"member": "SiH3Cl", "note": "4f7/2 of surface Ir bonded to H and 9 Ir, and to Si of the species; its sort is unchecked against measurements", "r²SCAN": -0.1, "RPBE": -0.12, "PBEsol": -0.15}, {"member": "SiH2Cl2", "note": "4f7/2 of surface Ir bonded to 9 Ir, and to Si of the species; its sort is unchecked against measurements", "r²SCAN": -0.25, "RPBE": -0.25, "PBEsol": -0.27}, {"member": "SiHCl3", "note": "4f7/2 of surface Ir bonded to 9 Ir, and to Si of the species; its sort is unchecked against measurements", "r²SCAN": -0.2, "RPBE": -0.21, "PBEsol": -0.22}, {"member": "SiCl4", "note": "4f7/2 of surface Ir bonded to 9 Ir, and to Cl of the species; its sort is unchecked against measurements", "r²SCAN": -0.42, "RPBE": -0.41, "PBEsol": -0.39}], "agreement": {"margin": 0.1, "all methods": {"on_each_member's_sign": {"agree": 3, "disagree": 0, "too_close_to_tell": 2}, "on_each_pair's_order": {"agree": 6, "disagree": 0, "too_close_to_tell": 4}}, "RPBE against r²SCAN": {"on_each_member's_sign": {"agree": 3, "disagree": 0, "too_close_to_tell": 2}, "on_each_pair's_order": {"agree": 7, "disagree": 0, "too_close_to_tell": 3}, "mean_difference": -0.006, "mean_absolute_difference_as_percent_of_the_mean_size": 4.7, "mean_absolute_difference_in_changes_between_members_as_percent_of_their_mean_size": 8.6}, "PBEsol against r²SCAN": {"on_each_member's_sign": {"agree": 3, "disagree": 0, "too_close_to_tell": 2}, "on_each_pair's_order": {"agree": 6, "disagree": 0, "too_close_to_tell": 4}, "mean_difference": -0.022, "mean_absolute_difference_as_percent_of_the_mean_size": 16.0, "mean_absolute_difference_in_changes_between_members_as_percent_of_their_mean_size": 23.5}}}, {"quantity": "Cl 2p3/2 binding energy from the Fermi level, in eV", "methods_and_checks": ["Plane-wave PAW DFT in VASP 6.6.1, as the difference of total energies with and without a core hole, corrected on a surface for the hole's periodic images. Each functional takes the same structure, which r²SCAN+rVV10 in our DFT code relaxed, mostly from a learned potential's proposal. Each element's binding energies are tied to one measured line, so the functionals' agreement on their size shows little, and it's their changes between members that test them. The runs have a frozen core, and on our test molecules r²SCAN's 2p shifts of Al, Si, P and S were on average 6 to 7% larger than all-electron PySCF's, by up to 0.6 eV, and some metals' were off by as large a share or more. A small shift whose initial- and final-state parts nearly cancel can be off by a larger one. A member with unlike atoms of an element gives the sort that its note names. Unless the quantity names an element, that atom can be of another element from one member to the next, as the one that binds comes first. Outside metals each face has its own zero, its vacuum level, so a change of binding energy between faces includes that of their potentials, and spectra wouldn't show it as it stands. Members can differ in their site and coverage, and their own records have the known errors."], "members": [{"member": "SiH3Cl", "note": "2p3/2 of Cl in ClSi, bonded to Si; its sort is unchecked against measurements", "r²SCAN": 198.72, "RPBE": 198.8, "PBEsol": 198.76}, {"member": "SiH2Cl2", "note": "2p3/2 of Cl, bonded to Ir of the surface; its sort is unchecked against measurements", "r²SCAN": 197.15, "RPBE": 197.28, "PBEsol": 197.34}, {"member": "SiHCl3", "note": "2p3/2 of Cl, bonded to Ir of the surface; its sort is unchecked against measurements", "r²SCAN": 197.29, "RPBE": 197.42, "PBEsol": 197.49}, {"member": "SiCl4", "note": "2p3/2 of Cl, bonded to 2 Ir of the surface; its sort is unchecked against measurements", "r²SCAN": 198.08, "RPBE": 198.19, "PBEsol": 198.24}], "agreement": {"margin": 0.1, "all methods": {"on_each_member's_sign": {"agree": 4, "disagree": 0}, "on_each_pair's_order": {"agree": 6, "disagree": 0}}, "RPBE against r²SCAN": {"on_each_member's_sign": {"agree": 4, "disagree": 0}, "on_each_pair's_order": {"agree": 6, "disagree": 0}, "mean_difference": 0.112, "mean_absolute_difference_as_percent_of_the_mean_size": 0.1, "mean_absolute_difference_in_changes_between_members_as_percent_of_their_mean_size": 3.1}, "PBEsol against r²SCAN": {"on_each_member's_sign": {"agree": 4, "disagree": 0}, "on_each_pair's_order": {"agree": 6, "disagree": 0}, "mean_difference": 0.148, "mean_absolute_difference_as_percent_of_the_mean_size": 0.1, "mean_absolute_difference_in_changes_between_members_as_percent_of_their_mean_size": 9.3}}}]}